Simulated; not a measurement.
{"material": "amorphous Si₉₁O₉ at 2.335 g/cm³", "nominal_atomic_percent": {"O": 9.0, "Si": 91.0}, "how_its_cells_were_made": "Learned potentials (NEPs) cooled 6 melts of about 100 atoms (starting temperature 2100 to 2700 K) at 3.7 to 19 K/ps, at the stated density. Of several coolings of each, the amorphous one of lowest energy was annealed by the learned potential PET-MAD. The amorphous ones were 3 from NEP89 and 3 from the NEP fitted to PBEsol. VASP, in r²SCAN+rVV10 without spin, then relaxed each glass's atoms at 0 K. Springs hindered gas molecules from forming while it was hot. The density is an input. So fast a quench leaves far more dangling bonds than a real film has, and the composition may really crystallise or unmix.", "cell": "Number 6 of 6. One cell's values scatter about the glass's.", "atoms_in_the_cell": {"O": 9, "Si": 91}, "structure": {"method": "A learned potential's quench, last relaxed in r²SCAN+rVV10 by our DFT code.", "cubic_cell_side_angstrom": 12.429, "positions_angstrom": {"O": [[11.05, 5.36, 2.33], [1.26, 6.93, 3.13], [10.1, 10.24, 1.08], [11.25, 1.84, 3.94], [0.57, 9.07, 4.5], [11.51, 6.74, 4.46], [11.52, 8.47, 2.48], [12.38, 4.21, 4.41], [9.91, 12.31, 2.69]], "Si": [[8.22, 2.63, 3.62], [7.16, 7.96, 7.97], [11.79, 2.26, 7.13], [11.19, 7.4, 10.19], [1.58, 2.56, 1.73], [10.67, 8.27, 6.82], [9.27, 4.14, 4.98], [1.23, 11.34, 6.83], [1.91, 1.72, 3.91], [6.01, 0.57, 5.78], [3.17, 4.19, 1.85], [11.25, 5.23, 0.66], [6.76, 1.89, 0.65], [6.41, 10.47, 2.37], [9.9, 11.92, 5.76], [8.74, 7.57, 0.59], [10.12, 4.97, 8.41], [10.19, 11.87, 1.14], [9.58, 9.66, 5.19], [0.01, 7.81, 3.63], [12.22, 5.88, 8.74], [12.39, 12.36, 0.67], [9.63, 3.12, 7.09], [4.72, 9.01, 5.51], [4.86, 7.03, 4.18], [2.42, 3.33, 7.43], [2.38, 4.94, 10.95], [4.99, 11.29, 11.18], [11.15, 5.2, 3.96], [1.59, 9.63, 10.68], [0.93, 6.16, 12.42], [1.34, 10.56, 4.51], [6.92, 11.04, 0.13], [5.29, 12.0, 3.77], [7.03, 9.43, 6.03], [5.18, 11.1, 8.86], [10.19, 3.24, 0.05], [7.51, 5.86, 1.63], [2.19, 6.32, 1.92], [8.9, 0.42, 9.99], [3.91, 5.14, 5.06], [7.86, 9.03, 3.75], [1.94, 0.88, 9.94], [1.73, 9.35, 8.2], [2.45, 0.88, 7.59], [8.41, 0.35, 12.29], [1.35, 12.15, 2.69], [0.58, 7.41, 7.17], [10.77, 8.75, 1.06], [7.78, 5.7, 5.68], [8.22, 9.3, 9.52], [5.02, 1.24, 2.19], [5.83, 4.54, 6.25], [2.99, 0.69, 1.22], [4.04, 2.98, 3.68], [9.71, 6.2, 11.51], [7.5, 11.36, 8.85], [6.15, 2.69, 4.85], [3.41, 5.77, 8.86], [5.35, 7.96, 11.27], [5.05, 7.47, 8.97], [2.32, 5.7, 6.69], [7.75, 11.64, 6.59], [11.6, 12.34, 7.36], [0.5, 3.64, 8.73], [8.22, 3.56, 1.44], [12.27, 2.2, 0.25], [9.27, 4.13, 10.46], [3.67, 0.7, 11.45], [8.24, 2.51, 9.0], [1.11, 2.9, 10.79], [0.51, 11.71, 10.88], [7.15, 6.81, 3.77], [8.97, 6.7, 7.36], [4.07, 9.24, 7.82], [0.08, 8.25, 11.85], [3.61, 10.41, 3.96], [7.43, 8.97, 11.69], [5.24, 2.42, 11.4], [4.26, 4.38, 12.23], [9.87, 0.95, 3.91], [3.68, 9.55, 11.89], [12.41, 2.61, 4.84], [5.88, 2.29, 9.15], [4.23, 9.61, 1.81], [5.51, 6.23, 0.4], [4.22, 7.35, 2.0], [4.77, 0.64, 7.78], [4.64, 3.92, 8.14], [10.45, 9.29, 8.96], [10.96, 11.59, 9.5]]}}, "density": {"method": "It's an input.", "g_per_cm3": 2.33}, "pressure": {"method": "The static pressure at that density, in r²SCAN+rVV10 by our DFT code.", "known_error": "It was within 1.5 GPa of VASP's in 19 films. It depends on the quench, and isn't a prediction of a deposited film's stress.", "gpa": 0.4}, "thermal_conductivity": {"method": "Calculated by the harmonic theory of Allen and Feldman, in r²SCAN+rVV10 without spin, by our plane-wave PAW DFT code. That relaxed the cell's atoms again at its volume, to 0.003 eV/Å, and found its force constants by perturbation theory, at 500 eV and the k-point (¼, ¼, ¼). They were interpolated to 4×4×4 wavevectors. The long-ranged forces of the Born charges are left out in this cell, where the filled and empty levels at that k-point, which may be a defect's, lie within 0.5 eV, and the levels there are smeared by 0.05 eV. A mode's diffusivity sums its couplings to the others by the heat flux, and we gave that sum's delta function a Gaussian's standard deviation of 1.1 meV, which is four spacings of the lower half of the modes. The modes have Bose–Einstein statistics, and the structure is frozen at every temperature. Anharmonicity, the long free paths of sound waves, any electrons' heat and a film's interfaces are left out.", "known_error": "It failed its check, and can read far too low. For 17 films of silicon nitride, silicon and carbon at room temperature, it gave a median 0.7 of the measured value, and 0.4 to 1.0 for eight in ten. It told them apart no better than one constant does. Hydrogenated silicon came out at a third of the measured value, and a bulk diamond-like carbon at under a tenth. Three carbon films read 0.8 to 1.5 at room temperature, and 0.4 to 0.9 at 100 K.", "cautions": ["Some of these results are doubtful; see the notes after them."], "at_300_k_w_per_m_k": 0.751, "along_x_y_and_z_at_300_k_w_per_m_k": [0.714, 0.782, 0.758], "by_temperature_w_per_m_k": {"100 K": 0.451, "150 K": 0.593, "200 K": 0.674, "250 K": 0.722, "300 K": 0.751, "400 K": 0.784, "500 K": 0.8, "600 K": 0.81}, "notes_on_the_results": {"cautions": ["In this cell, halving or doubling the Gaussian changes the value at 300 K by 11%.", "In this cell, halving or doubling the Gaussian changes the value at 100 K by 17%."]}}, "run_times": ["r²SCAN+rVV10 relaxation, perturbation theory and Allen–Feldman sums in our DFT code (100 atoms): 1,570 s on 16 vCPUs (AMD EPYC)."]}